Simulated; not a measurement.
{"formula": "Bi2OSF2", "space_group": "Pmc2_1", "property": "second-order optical susceptibility", "method": {"name": "r²SCAN perturbation theory to third order, for the electrons at low frequency with the ions held, on the structure from r²SCAN+rVV10", "program": "The DFT code, with our own scripts for the figures over directions", "known_error": "In our tests on 17 crystals with gaps over 1.5 eV in r²SCAN, a main entry was typically 15% from the one measured with infrared light and at worst 3 times it, in NaNO₂, and small entries were far rougher."}, "notes": ["The response has local fields but no excitons, and keeps r²SCAN's own gap, which is about 2.9 eV on its k-mesh, though a mesh can miss the band edges.", "d is half of χ⁽²⁾, in Voigt's notation with x, y and z along a, b and c. Symmetry, and Kleinman's at low frequency, gives the entries that aren't listed, and all change sign in the inverted crystal.", "A powder's d is Kurtz and Perry's root mean square over orientations, which ignores phase matching. The largest d is a size, without its sign.", "If spin–orbit coupling, which this response leaves out, makes the real gap narrower than r²SCAN's is without it, the electrons' response is probably larger.", "Where a cation has a lone pair, as Pb, Bi and Sn can, r²SCAN can greatly overstate the polar distortion, as it did in PbTiO₃ and Sn₂P₂S₆.", "The tests that give the known error had no compound of Bi.", "The remaining notes are on the crystal's structure and ground state.", "Without spin–orbit coupling, the gap in r²SCAN+rVV10 of a compound of Pb, Bi or Po can be far wider than the real one, as it is in PbTe and Bi₂Te₃.", "With spin–orbit coupling a gap in r²SCAN+rVV10 is usually too narrow, so it needn't be nearer the real one than the gap without."], "caution": "Some of these results are doubtful; see the notes after them.", "structure": {"cell": {"a": 3.779, "b": 7.599, "c": 7.126}, "sites": [["Bi", "2a", 0, 0.1112, 0], ["Bi", "2b", 0.5, 0.3586, 0.3828], ["O", "2a", 0, 0.2002, 0.2902], ["S", "2b", 0.5, 0.1066, 0.6351], ["F", "2a", 0, 0.4381, 0.5828], ["F", "2b", 0.5, 0.3099, 0.0311]], "relaxed_in": "r²SCAN+rVV10", "starting_structure": "a calculated one from the Alexandria database"}, "values": {"powder_d_pm_per_V": 7.78, "largest_d_with_pump_and_harmonic_polarised_alike_pm_per_V": 15.6, "light_polarised_for_that_d": "along c", "d_pm_per_V": {"d33": -15.6, "d32": 6.09, "d31": -4.23}, "refractive_indices_for_light_polarised": {"along a": 2.589, "along b": 2.227, "along c": 2.449}, "miller_ratio_pm_per_V": 0.067}, "ground_state": {"method": "r²SCAN+rVV10", "program": "dft", "energy_above_hull_meV_per_atom": 64, "magnetic_order": "none"}, "notes_on_the_results": {"notes": ["Miller's ratio is the powder's d over the cube of the mean linear susceptibility. The run bounds its own numerical error at 0.01 pm/V in an entry of d.", "A vibration at Γ is imaginary, at 53i cm⁻¹, so in r²SCAN+rVV10 the crystal would distort, unless zero-point motion or heat holds it. The values are for the structure as it stands."]}, "run_times": {"this_property": ["r²SCAN DFPT Raman tensors and χ⁽²⁾ with their ground state (12 atoms, 72 k-points, 225-point k-mesh for the density and further k-points of its own for the field's response): 2.4 min on 16 vCPUs (Intel Xeon)."]}}